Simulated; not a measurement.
{"material": "6 layers of BN, stacked as Ab Bc Ab Ca Bc Ca", "series": ["6 layers of BN: the stacking changes"], "method": "Plane-wave PAW DFT in VASP, with static nuclei and a dipole correction, for a free-standing stack. It's relaxed in r²SCAN+rVV10 at 550 eV and 15×15 k-points, and again in each of rev-vdW-DF2, optB86b-vdW and LDA, on that method's own lattice. The lattice is the lone layer's. HSE06-D3(BJ) gives single points on the r²SCAN+rVV10 structures, at 450 eV and 9×9 k-points. Levels are generalised Kohn–Sham ones, on the mesh and the lines of symmetry, or for HSE06 on its mesh and at the main method's edges and valleys. Spin–orbit coupling is left out unless it's named, and starts with spin were tried in r²SCAN+rVV10. Each layer's type of structure is assumed, and it may never have been made in that form. The stacking is chosen, and keeps its threefold symmetry. It needn't be the lowest. The FFT grids are set by hand, so that compared runs share them, and VASP warns wherever one is under its accurate size.", "definitions": "A stacking's letters are its planes' sites from the bottom, with capitals for the anions and a space between layers. Two layers are parallel if the sites run the same way from the first plane of each to its second. The binding energy is against the layers alone on the same lattice, per area of one interface, and a spacing is between the facing planes of atoms. The potential's step is the electrostatic potential in the vacuum above less that below, and so is positive where the dipole points up. An electron's vacuum level is that much higher below than above. The polarisation is the dipole per area, which is ε₀ times the step. The moved electrons are those that cross the middle of a gap as the layers are put together.", "known_errors": ["Against measurements, r²SCAN+rVV10's mean absolute error, as a share of their mean, is 16% for the steps of BN's and four dichalcogenides' parallel stacks of 2 to 6 layers (chiefly Wang et al., arXiv:2108.07659, and Cao et al., arXiv:2407.20303; 14 values, mostly too low; 18% in changes between like cases, with 13 of 16 the right way; mark met); 0.3% for hexagonal layers' lattice constants, against their bulk crystals' (11 values, mostly too high; 2.2% in changes between like cases, with 53 of 53 the right way; mark met); 1.6% for the distances between layers' middles, against their bulk crystals' (13 values, mostly too high; 3.4% in changes between like cases, with 67 of 67 the right way; mark met). The marks are our own, and were set beforehand.", "r²SCAN+rVV10's steps are 10% off measured ones in bilayers and 20% in thicker stacks, for BN and dichalcogenides. It puts MoS₂'s above those of WS₂, MoSe₂ and WSe₂, where the one study of all four puts it lowest.", "The LDA has no long-range dispersion. Its binding energies in an early sample of bilayers differ from r²SCAN+rVV10's by 34% (144 cases, mostly below, and 50% at worst).", "Band edges and gaps weren't checked against measurements. These methods' gaps, HSE06's included, are usually under a free layer's quasiparticle gap."], "layers": [{"layer": "BN", "structure": "a flat honeycomb", "r²SCAN+rVV10": {"own_lattice_constant_A": 2.498, "strain_percent": 0.0, "size_of_its_own_step_V": 0.0}}], "each_layer_against_the_one_below": ["parallel", "parallel", "parallel", "parallel", "parallel"], "lattice_constant_A": {"r²SCAN+rVV10": 2.498, "rev-vdW-DF2": 2.509, "optB86b-vdW": 2.51, "LDA": 2.489}, "binding_energy_meV_per_A2": {"r²SCAN+rVV10": 21.71, "LDA": 10.28}, "spacings_from_the_bottom_A": {"r²SCAN+rVV10": [3.276, 3.263, 3.261, 3.261, 3.274], "rev-vdW-DF2": [3.272, 3.261, 3.26, 3.258, 3.269], "optB86b-vdW": [3.258, 3.249, 3.249, 3.247, 3.255], "LDA": [3.227, 3.232, 3.233, 3.229, 3.224]}, "potential's_step_mV": {"r²SCAN+rVV10": -134.2, "rev-vdW-DF2": -149.9, "optB86b-vdW": -153.4, "LDA": -143.7, "HSE06-D3(BJ)": -127.8}, "methods_agree_on_its_sign": "yes", "polarisation_pC_per_m": {"r²SCAN+rVV10": -1.188, "rev-vdW-DF2": -1.327, "optB86b-vdW": -1.358, "LDA": -1.272, "HSE06-D3(BJ)": -1.132}, "rise_of_the_mean_potential_at_the_atoms_from_each_layer_to_the_next_mV": {"r²SCAN+rVV10": [139.2, -118.1, -125.1, -123.2, 90.3], "rev-vdW-DF2": [157.2, -134.0, -141.9, -138.0, 102.9], "rev-vdW-DF2 with spin–orbit coupling": [157.2, -134.0, -141.9, -138.0, 102.9], "optB86b-vdW": [157.0, -138.7, -146.5, -141.8, 112.5], "LDA": [157.4, -141.6, -147.6, -142.5, 126.4], "HSE06": [130.7, -113.1, -118.5, -116.3, 87.3]}, "electrons_moved_up_across_each_gap_1e12_per_cm2": {"r²SCAN+rVV10": [-3.3, 3.23, 3.23, 3.27, -2.99]}, "gap_eV": {"r²SCAN+rVV10": 4.665, "rev-vdW-DF2": 4.027, "rev-vdW-DF2 with spin–orbit coupling": 4.027, "optB86b-vdW": 4.033, "LDA": 3.903, "HSE06": 5.418}, "valence_and_conduction_edges_against_the_vacuum_above_eV": {"r²SCAN+rVV10": [-6.019, -1.354], "rev-vdW-DF2": [-5.952, -1.925], "rev-vdW-DF2 with spin–orbit coupling": [-5.952, -1.925], "optB86b-vdW": [-5.916, -1.882], "LDA": [-6.033, -2.131], "HSE06": [-6.556, -1.138]}, "their_places": {"r²SCAN+rVV10": ["0.95 of the way from Γ to K, with 0%, 0%, 0%, 7%, 79% and 14% on the layers from the bottom", "M, with 6%, 43%, 31%, 16%, 4% and 0% on the layers from the bottom"], "rev-vdW-DF2 with spin–orbit coupling": ["0.98 of the way from Γ to K, with 0%, 0%, 0%, 2%, 93% and 5% on the layers from the bottom", "M, with 7%, 47%, 29%, 13%, 3% and 0% on the layers from the bottom"], "HSE06": ["0.95 of the way from Γ to K, with 0%, 0%, 0%, 8%, 76% and 16% on the layers from the bottom", "M, with 6%, 41%, 31%, 16%, 5% and 1% on the layers from the bottom"]}, "r²SCAN+rVV10_structure": {"cell_A": [[2.1632, -1.2489, 0.0], [2.1632, 1.2489, 0.0], [0.0, 0.0, 30.0]], "fractional_positions": {"N": "0.0000 0.0000 0.2277; 0.3333 0.3333 0.3369; 0.0000 0.0000 0.4457; 0.6667 0.6667 0.5544; 0.3333 0.3333 0.6631; 0.6667 0.6667 0.7722", "B": "0.3333 0.3333 0.2277; 0.6667 0.6667 0.3369; 0.3333 0.3333 0.4457; 0.0000 0.0000 0.5544; 0.6667 0.6667 0.6631; 0.0000 0.0000 0.7722"}}, "run_times": ["r²SCAN+rVV10 relaxation in VASP, 3 runs (2 atoms): 38 to 73 s each on 8 vCPUs (AMD EPYC).", "r²SCAN+rVV10 relaxation in VASP (12 atoms): 345 s on 16 vCPUs (AMD EPYC).", "r²SCAN+rVV10 single point and bands in VASP (12 atoms): 162 s on 32 vCPUs (AMD EPYC).", "rev-vdW-DF2 relaxation in VASP, 2 runs (2 atoms): 42 to 56 s each on 8 vCPUs (AMD EPYC).", "rev-vdW-DF2 relaxation in VASP (12 atoms): 258 s on 16 vCPUs (AMD EPYC).", "rev-vdW-DF2 single point and bands in VASP (12 atoms): 143 s on 16 vCPUs (AMD EPYC).", "rev-vdW-DF2 single point and bands with spin–orbit coupling in VASP (12 atoms): 444 s on 32 vCPUs (AMD EPYC).", "optB86b-vdW relaxation in VASP, 2 runs (2 atoms): 42 to 58 s each on 8 vCPUs (AMD EPYC).", "optB86b-vdW relaxation in VASP (12 atoms): 295 s on 16 vCPUs (AMD EPYC).", "optB86b-vdW single point and bands in VASP (12 atoms): 126 s on 16 vCPUs (AMD EPYC).", "LDA relaxation in VASP, 2 runs (2 atoms): 17 to 36 s each on 8 vCPUs (AMD EPYC).", "LDA relaxation in VASP (12 atoms): 286 s on 16 vCPUs (AMD EPYC).", "LDA single point and bands in VASP (12 atoms): 102 s on 16 vCPUs (AMD EPYC).", "r²SCAN+rVV10 single points with spin in VASP (12 atoms): 676 s on 16 vCPUs (AMD EPYC).", "r²SCAN+rVV10 single points of the layers, together and alone, in VASP (12 atoms): 471 s on 16 vCPUs (AMD EPYC).", "HSE06-D3(BJ) single point in VASP (12 atoms): 289 s on 32 vCPUs (AMD EPYC)."]}